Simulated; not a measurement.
{"formula": "Cd4Te3S", "space_group": "Pmm2", "property": "point defect", "of": {"defect": "S on Te's site", "site": ["Te", "2g", 0, 0.2628, 0.7653]}, "method": {"name": "r²SCAN+rVV10 supercell at one k-point, searched from several starting structures in PBEsol, corrected for its size, and set against HSE06's band edges", "program": "VASP 6.6.1, with our DFT code for the band edges and the permittivity, and pydefect 0.10.1 for the correction", "known_error": "This sort of defect wasn't checked systematically, but donors' levels deeper than 0.1 eV were 0.4 eV from measured ones on average, and anion vacancies' 0.6 eV; formation energies were 0.5 eV off for Schottky and Frenkel pairs, nearly all in halides, and a like calculation of neutral oxygen vacancies was 0.8 eV off."}, "notes": ["Charges from +2 to −2 were calculated, in a supercell of 48 atoms whose images lie 11.0 Å apart. There, at one mean-value k-point, away from Γ, VASP relaxed 18 defect structures with PBEsol, and then, with r²SCAN+rVV10, the best at each charge that the defect held. A relaxation stops, often at its first step in the second functional, once it is predicted to gain under 4 meV more in the first or 8 meV in the second, and that gain is counted. One that runs out of steps may have up to 50 meV left. The size correction (after Kumagai and Oba) uses a static permittivity of 10.3 to 10.6 by axis. Of two sites it is on the one that is lowest at a charge of 0, by 0.09 eV in PBEsol. Its other charges were started only there, and on another site its levels may differ.", "An electron that might trap itself beside it wasn't sought. Only the nearest neighbours are listed, so longer bonds may be left out.", "The remaining notes are on the crystal's structure and ground state.", "Without spin–orbit coupling, a narrow gap in r²SCAN+rVV10 of a compound of Sb, Te, Hg or Tl can be too wide as well as too narrow.", "With spin–orbit coupling a gap in r²SCAN+rVV10 is usually too narrow, so it needn't be nearer the real one than the gap without."], "caution": "Some of these results are doubtful; see the notes after them.", "values": {"host_band_gap_eV": 1.35, "stable_charges": [0], "transition_levels": [], "formation_energy_with_fermi_level_at_valence_band_top_eV": {"0": 0.12}, "formation_energy_with_fermi_level_in_mid_gap_eV": 0.12, "growth_for_these_energies": {"favours_the_defect": "most", "chemical_potentials_from_elements_at_0_K_eV": {"S": -0.54, "Te": 0.0}, "in_equilibrium_with": ["the phases into which the crystal would decompose, in its place", "solid CdS from the Materials Project", "solid CdTe from the Materials Project"]}}, "structure": {"cell": {"a": 4.493, "b": 9.017, "c": 6.305}, "sites": [["Cd", "1a", 0, 0, 0], ["Cd", "1b", 0, 0.5, 0.0561], ["Cd", "2h", 0.5, 0.2697, 0.4989], ["Te", "1c", 0.5, 0, 0.2673], ["Te", "2g", 0, 0.2628, 0.7653], ["S", "1d", 0.5, 0.5, 0.2623]], "relaxed_in": "r²SCAN+rVV10", "starting_structure": "a calculated one, made by putting other elements into a structure from the Materials Project or the Crystallography Open Database and relaxing it with the learned potential PET-OMat"}, "ground_state": {"method": "r²SCAN+rVV10", "program": "our DFT code", "energy_above_hull_meV_per_atom": 21, "magnetic_order": "none"}, "notes_on_the_results": {"notes": ["Aligned by the mean electrostatic potential, HSE06's valence-band top lies 0.23 eV below r²SCAN+rVV10's, and its conduction-band bottom 0.21 eV above r²SCAN+rVV10's, whose gap is 0.91 eV with the supercell's settings. These values leave out spin–orbit coupling, which narrows the ground state's gap by 0.18 eV. Unless it is said below, a deep level stays put while those edges move, so its depth changes by that edge's shift.", "The defect is neutral at every Fermi level, with no level in the gap.", "At a charge of 0, it has 4 Cd at 2.57 to 2.60 Å, where Te had 4 Cd at 2.81 Å.", "These energies put the crystal 21 meV per atom above its competing phases of other formulas, which is within the functional's error, so it is taken as level with them, which narrows the chemical potentials' range or fixes them.", "With the Fermi level at the valence-band top, the formation energy is 2.03 eV at a charge of +2. By these runs that charge is never stable, and in a larger cell the defect may not keep it.", "The remaining notes are on the crystal's structure and ground state.", "Another structure of this formula, one from Alexandria in space group Pmn2_1, lies 7 meV per atom below the crystal."]}, "run_times": {"this_property": ["Our DFT code, r²SCAN single point, 2 runs (8 atoms): 12 s (140 k-points) and 21 s (36 k-points) on 4 vCPUs (AMD EPYC).", "Our DFT code, r²SCAN single point with band energies, 4 runs (8 atoms): from 11 s (96 k-points, bands at 4 k-points) to 65 s (96 k-points, bands at 108 k-points) on 4 vCPUs, summing to 2.3 min.", "Our DFT code, HSE06 single point (8 atoms, 72 k-points): 81 s on 16 vCPUs (AMD EPYC).", "Our DFT code, r²SCAN DFPT Γ-point phonons, permittivity and Born charges with their ground state (8 atoms, 96 k-points, 350-point k-mesh for the density and further k-points of its own for the field's response): 9.9 min on 4 vCPUs (Intel Xeon Platinum 8488C).", "pydefect, finite-size charge corrections, 14 runs: 2 to 4 s each on 4 vCPUs (AMD EPYC), summing to 31 s.", "Its runs, timed or not, include those on the perfect crystal, and any on an element, but not those behind its hull of competing phases."]}}